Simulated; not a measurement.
{"formula": "Ta5N6", "space_group": "P6_3/mcm", "property": "surface energy and work function", "of": {"face": "(1 0 -1 2)", "termination": "N, with Ta at 0.26 Å, N at 0.49 Å and Ta at 0.80 Å beneath it as cut"}, "method": {"name": "r²SCAN on a slab", "program": "dft", "known_error": "In our r²SCAN tests, work functions were 0.2 eV too low on average and up to 0.7 (37 faces of 16 crystals), and five elements' mean surface energies within 21% of measurement; compounds' are untested."}, "notes": ["The surface stress is rough: in our test on one face of a metal, it went from 0.8 to 1.9 N/m with the mesh and the thickness.", "The cut breaks 30.8 Ta–Ta (2.99 to 3.14 Å) and 22.4 Ta–N (2.13 to 2.19 Å) bonds per nm², for the two new faces together.", "The slab is bare and stoichiometric. A learned potential (PET-OMat) chose its cut and starting positions, from which r²SCAN relaxed it. A reconstruction may have been missed, and no other thickness was tried.", "The values leave out spin–orbit coupling."], "values": {"surface_energy_J_per_m2": 2.11, "work_function_eV": 3.36, "tensile_surface_stress_averaged_over_directions_N_per_m": 0.8, "outer_atoms_move_out_from_slab_middle_A": {"N": -0.05}}, "structure": {"cell": {"a": 5.185, "c": 10.421}, "sites": [["Ta", "4d", "1/3", "2/3", 0], ["Ta", "6g", 0.3241, 0, 0.25], ["N", "12k", 0.3415, 0, 0.6214]], "relaxed_in": "r²SCAN", "starting_structure": "a measured one from the Crystallography Open Database", "slab": {"atoms": 66, "thickness_A": 10.2, "surface_cell": {"a": 5.19, "b": 13.76, "gamma": 90.0}}}, "ground_state": {"method": "r²SCAN", "program": "dft", "energy_above_hull_meV_per_atom": 18, "magnetic_order": "none"}, "run_times": {"this_property": ["The learned potential PET-OMat, first guess at the structure, which DFT may not use (22 atoms): 8 s on 4 vCPUs (AMD EPYC).", "The learned potential PET-OMat, screening and relaxations of candidate slabs, 4 runs: from 34 s (at most 112 atoms, 1 face) to 2.5 min (at most 200 atoms, 3 faces) on 16 vCPUs, summing to 6.2 min.", "r²SCAN relaxation in a fixed cell, 3 runs (66 atoms, cell with vacuum): from 4.9 min (21 k-points, 8 steps) to 6.7 min (28 k-points, 8 steps) on 16 vCPUs (AMD EPYC), summing to 18 min.", "r²SCAN relaxation in a fixed cell (22 atoms, 49 k-points, cell with vacuum, 7 steps): 8 s on one H100 GPU.", "r²SCAN single point, 2 runs: 9 s (66 atoms, 44 k-points, cell with vacuum) and 14 s (22 atoms, 880 k-points) on one H100 GPU.", "r²SCAN single point, 4 runs: from 9 s (22 atoms, 121 k-points, cell with vacuum) to 4.4 min (66 atoms, 66 k-points, cell with vacuum) on 16 vCPUs, summing to 8.6 min.", "r²SCAN single point (22 atoms, 847 k-points): 27 s on 4 vCPUs (AMD EPYC).", "Together these used 8.8 vCPU-hours and 31 s of an H100.", "These runs were for 4 cuts of its faces together."]}}